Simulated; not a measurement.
{"material": "amorphous Al₀.₆Ta₀.₄O₁.₁₆N₀.₅ on Si", "family": "amorphous insulators on silicon, germanium and other cubic channels", "design": {"channel": "Si", "host": "Al", "guest": "Ta", "share": 0.4, "nitrogen": 0.3}, "what": "one cell of amorphous Al₀.₆Ta₀.₄O₁.₁₆N₀.₅", "formula": "Al26Ta17N21O50", "method": "Quenched from the melt with the learned potential PET-MAD, which also gave the vibrations, and relaxed with its cell in r²SCAN (our DFT code). The gap with vibrations is from one snapshot, so its difference from the gap at rest is noisy. A gap is at Γ. It passes over one filled level for every 20 anions, and up to as many empty ones that are spread over fewer than ten atoms. The optical permittivity is from r²SCAN in VASP.", "check_against_measurements": {"summary": "This method failed its check, against internal photoemission from one group on 12 channels and photoemission from seven groups on silicon. Between channels, a change in the insulator's conduction edge over the channel's valence edge was 0.68 eV off (root mean square), where 0.5 was allowed and predicting no change gives 0.70. A change of insulator was 0.69 eV off for electrons, against 0.64, and 0.87 for holes, against 0.92. Without silica, both were about twice as far off as predicting no change. Against internal photoemission, the conduction edges of insulators other than silica lay 0.5 eV too low on silicon, on average, and 0.5 eV too high on germanium. Barriers for holes were 0.7 eV too high on average, and Al₂O₃'s and HfO₂'s on silicon 0.9 to 2.3 eV too high. Nine of the alloy channels weren't compared, SiGe among them. The channel's gap, which the barrier for electrons subtracts, is unchecked, as are the density, the permittivity and the bonds.", "properties": {}}, "caveats": ["By our own rule, a cell is partly crystallised if its cations' strongest Bragg peak is over half a perfect crystal's. Glassy ones have 0.15 to 0.4 of it, and some lie between.", "The hybrid's gaps of these glasses can miss those of real films by about 2 eV either way. Silica's is 9.9 eV against a measured 8.9 (Afanas'ev and Stesmans, 2000)."], "quench_ps": 14.4, "partly_crystallised": false, "density_g_cm3": 5.561, "optical_permittivity_zz": 3.935, "gap_ev": {"r2scan": 3.265, "hse06": 4.13, "dielectric_dependent_pbe0": 4.92, "dielectric_dependent_pbe0_with_vibrations": 4.63}, "cations": {"Al": {"anions_around": 4.115, "median_bond_angstrom": 1.813}, "Ta": {"anions_around": 5.765, "median_bond_angstrom": 1.989}}, "largest_force_left_ev_angstrom": 0.039, "structure_from_learned_potential": {"lattice_angstrom": [[11.371, 0.0, 0.0], [0.0, 11.371, 0.0], [0.0, 0.0, 11.371]], "sites_fractional": [["Al", 0.9773, 0.7, 0.9725], ["O", 0.1274, 0.1822, 0.2074], ["O", 0.7917, 0.1458, 0.3232], ["O", 0.3716, 0.6035, 0.3693], ["N", 0.7395, 0.5623, 0.6716], ["O", 0.0009, 0.1144, 0.5133], ["Al", 0.2387, 0.1157, 0.3088], ["Al", 0.7593, 0.3999, 0.6794], ["N", 0.0469, 0.0564, 0.9477], ["Ta", 0.5442, 0.8697, 0.7178], ["N", 0.1822, 0.4747, 0.4946], ["O", 0.8049, 0.1795, 0.8809], ["Ta", 0.1734, 0.3104, 0.8038], ["Ta", 0.406, 0.2197, 0.9397], ["O", 0.1698, 0.376, 0.9645], ["O", 0.4731, 0.9847, 0.5937], ["O", 0.3072, 0.0246, 0.1892], ["Ta", 0.2133, 0.5691, 0.3626], ["O", 0.149, 0.4853, 0.7731], ["O", 0.3123, 0.8419, 0.4763], ["Al", 0.3263, 0.8753, 0.1281], ["Al", 0.3609, 0.6351, 0.7242], ["N", 0.9459, 0.3186, 0.3345], ["O", 0.4203, 0.3551, 0.4821], ["Al", 0.7325, 0.2957, 0.951], ["Al", 0.3525, 0.412, 0.1678], ["O", 0.7412, 0.4101, 0.8433], ["N", 0.7153, 0.9067, 0.215], ["O", 0.0246, 0.2501, 0.7778], ["N", 0.463, 0.1614, 0.7539], ["O", 0.0924, 0.8698, 0.5646], ["N", 0.8955, 0.0478, 0.143], ["O", 0.4489, 0.5119, 0.6873], ["O", 0.244, 0.3036, 0.6573], ["Al", 0.2245, 0.8052, 0.8786], ["Ta", 0.2189, 0.5363, 0.9637], ["O", 0.8124, 0.6549, 0.4214], ["N", 0.3149, 0.6646, 0.8768], ["O", 0.7731, 0.095, 0.558], ["Al", 0.2483, 0.8114, 0.6141], ["Al", 0.5157, 0.5594, 0.3381], ["O", 0.8602, 0.6235, 0.9135], ["Ta", 0.06, 0.053, 0.112], ["N", 0.4505, 0.9317, 0.8368], ["N", 0.2602, 0.1595, 0.8598], ["N", 0.8886, 0.9893, 0.7874], ["Ta", 0.7266, 0.0681, 0.1793], ["Al", 0.5196, 0.4404, 0.5658], ["O", 0.2377, 0.0695, 0.6106], ["O", 0.3755, 0.1895, 0.3128], ["Al", 0.2104, 0.8378, 0.3517], ["Al", 0.5721, 0.8166, 0.2196], ["Al", 0.5242, 0.94, 0.9797], ["Ta", 0.7188, 0.6221, 0.8319], ["O", 0.9966, 0.6255, 0.5915], ["Al", 0.9858, 0.9134, 0.8921], ["N", 0.8331, 0.8202, 0.5853], ["O", 0.4818, 0.4204, 0.2643], ["Ta", 0.8721, 0.2015, 0.4727], ["Al", 0.8037, 0.9668, 0.6494], ["Al", 0.1247, 0.5486, 0.6302], ["O", 0.2774, 0.7797, 0.2319], ["Al", 0.1229, 0.0216, 0.5222], ["O", 0.2036, 0.4287, 0.2514], ["O", 0.2285, 0.6616, 0.645], ["O", 0.7801, 0.4903, 0.2181], ["O", 0.5866, 0.5469, 0.4755], ["N", 0.365, 0.2723, 0.0904], ["O", 0.1886, 0.2378, 0.4129], ["N", 0.564, 0.5667, 0.9059], ["N", 0.1141, 0.7041, 0.3886], ["O", 0.5901, 0.7965, 0.5297], ["N", 0.6607, 0.0142, 0.7265], ["N", 0.5783, 0.161, 0.2166], ["O", 0.6719, 0.0061, 0.9969], ["O", 0.2469, 0.8877, 0.0005], ["Ta", 0.7206, 0.6967, 0.558], ["N", 0.4836, 0.8106, 0.0752], ["Ta", 0.8944, 0.8665, 0.1959], ["Ta", 0.799, 0.3354, 0.2551], ["Ta", 0.5821, 0.1477, 0.6416], ["O", 0.6108, 0.6654, 0.2638], ["O", 0.9284, 0.8591, 0.3585], ["O", 0.8538, 0.3213, 0.5865], ["Ta", 0.5281, 0.2587, 0.3472], ["O", 0.8617, 0.7047, 0.1801], ["O", 0.0671, 0.7826, 0.8652], ["O", 0.2405, 0.8913, 0.7487], ["O", 0.4569, 0.0752, 0.02], ["O", 0.5553, 0.1607, 0.477], ["O", 0.0919, 0.6138, 0.0286], ["O", 0.3803, 0.3802, 0.8619], ["Al", 0.465, 0.8798, 0.4699], ["Al", 0.2663, 0.3338, 0.5099], ["O", 0.7754, 0.2726, 0.0984], ["N", 0.6086, 0.336, 0.6635], ["Ta", 0.9784, 0.7579, 0.4929], ["N", 0.3458, 0.5437, 0.0753], ["Al", 0.1038, 0.3098, 0.302], ["O", 0.6831, 0.3362, 0.3762], ["Al", 0.7451, 0.0328, 0.8637], ["Al", 0.767, 0.631, 0.2725], ["Ta", 0.3288, 0.0496, 0.7477], ["Al", 0.9519, 0.1332, 0.8418], ["N", 0.6698, 0.7718, 0.7808], ["O", 0.1723, 0.9934, 0.3778], ["O", 0.0688, 0.9019, 0.1755], ["O", 0.4941, 0.8933, 0.3239], ["Al", 0.4404, 0.6576, 0.9952], ["O", 0.5758, 0.29, 0.9325], ["O", 0.9148, 0.839, 0.0124], ["Ta", 0.5368, 0.4209, 0.8198], ["Al", 0.4216, 0.1328, 0.1652], ["O", 0.417, 0.7639, 0.6639]]}, "structure_after_r2scan": {"lattice_angstrom": [[11.25, 0.044, -0.142], [0.044, 11.21, -0.182], [-0.142, -0.182, 11.54]], "sites_fractional": [["Al", 0.9822, 0.6963, 0.9675], ["O", 0.1251, 0.1792, 0.2075], ["O", 0.797, 0.1461, 0.3211], ["O", 0.3712, 0.6055, 0.3778], ["N", 0.7345, 0.5741, 0.6775], ["O", 0.9983, 0.1191, 0.5054], ["Al", 0.2416, 0.1153, 0.3077], ["Al", 0.7609, 0.4063, 0.682], ["N", 0.0457, 0.0551, 0.9515], ["Ta", 0.5489, 0.8646, 0.7269], ["N", 0.1793, 0.4738, 0.4939], ["O", 0.8067, 0.1797, 0.8787], ["Ta", 0.1741, 0.3094, 0.7964], ["Ta", 0.4091, 0.2189, 0.9424], ["O", 0.166, 0.3773, 0.9557], ["O", 0.4684, 0.9873, 0.6002], ["O", 0.3062, 0.0256, 0.1852], ["Ta", 0.2127, 0.5658, 0.3661], ["O", 0.1445, 0.4847, 0.7658], ["O", 0.312, 0.8387, 0.4797], ["Al", 0.3246, 0.873, 0.1259], ["Al", 0.3566, 0.6354, 0.7263], ["N", 0.9448, 0.3279, 0.3339], ["O", 0.4204, 0.3583, 0.4815], ["Al", 0.7369, 0.299, 0.9506], ["Al", 0.3538, 0.415, 0.1698], ["O", 0.742, 0.4114, 0.8415], ["N", 0.7144, 0.9049, 0.2081], ["O", 0.0261, 0.2422, 0.7707], ["N", 0.4683, 0.1713, 0.7542], ["O", 0.0894, 0.874, 0.5596], ["N", 0.901, 0.0425, 0.1447], ["O", 0.4451, 0.5104, 0.6881], ["O", 0.2487, 0.3013, 0.6543], ["Al", 0.2225, 0.8079, 0.876], ["Ta", 0.2239, 0.5361, 0.9624], ["O", 0.8132, 0.6483, 0.4148], ["N", 0.3169, 0.6657, 0.8788], ["O", 0.7714, 0.1035, 0.562], ["Al", 0.2462, 0.815, 0.6148], ["Al", 0.5151, 0.5625, 0.3416], ["O", 0.8614, 0.6149, 0.9172], ["Ta", 0.0691, 0.0419, 0.1115], ["N", 0.4504, 0.9391, 0.8352], ["N", 0.263, 0.1596, 0.8563], ["N", 0.8907, 0.986, 0.7849], ["Ta", 0.7306, 0.0644, 0.1702], ["Al", 0.5201, 0.4441, 0.5678], ["O", 0.2361, 0.0662, 0.6075], ["O", 0.3762, 0.1956, 0.305], ["Al", 0.2136, 0.8344, 0.3501], ["Al", 0.5689, 0.8206, 0.2235], ["Al", 0.5282, 0.9369, 0.9779], ["Ta", 0.7158, 0.6263, 0.8403], ["O", 0.9902, 0.6253, 0.5826], ["Al", 0.9841, 0.9099, 0.8915], ["N", 0.828, 0.8184, 0.5809], ["O", 0.4835, 0.4218, 0.2684], ["Ta", 0.8661, 0.2086, 0.4724], ["Al", 0.8055, 0.9696, 0.6454], ["Al", 0.1193, 0.5495, 0.6272], ["O", 0.2861, 0.7808, 0.2325], ["Al", 0.1214, 0.0249, 0.5141], ["O", 0.2045, 0.4265, 0.2506], ["O", 0.2225, 0.6651, 0.6471], ["O", 0.7574, 0.4836, 0.2198], ["O", 0.589, 0.549, 0.4785], ["N", 0.3653, 0.2753, 0.0878], ["O", 0.1903, 0.2362, 0.4112], ["N", 0.5638, 0.5636, 0.9068], ["N", 0.1131, 0.704, 0.3856], ["O", 0.588, 0.7945, 0.5432], ["N", 0.6621, 0.0106, 0.7222], ["N", 0.5836, 0.1637, 0.2179], ["O", 0.6759, 0.0085, 0.9932], ["O", 0.2356, 0.8877, 0.0039], ["Ta", 0.7201, 0.6873, 0.5483], ["N", 0.483, 0.8127, 0.0754], ["Ta", 0.8971, 0.86, 0.194], ["Ta", 0.7962, 0.3296, 0.2544], ["Ta", 0.5808, 0.1441, 0.639], ["O", 0.6057, 0.6691, 0.2691], ["O", 0.9233, 0.8579, 0.357], ["O", 0.8577, 0.3338, 0.5865], ["Ta", 0.5321, 0.259, 0.3515], ["O", 0.8562, 0.6977, 0.1767], ["O", 0.0654, 0.7766, 0.8599], ["O", 0.2372, 0.895, 0.7506], ["O", 0.459, 0.0738, 0.0224], ["O", 0.5471, 0.1555, 0.476], ["O", 0.0973, 0.6152, 0.03], ["O", 0.377, 0.3826, 0.8649], ["Al", 0.4648, 0.8802, 0.4764], ["Al", 0.2676, 0.3339, 0.511], ["O", 0.7833, 0.2721, 0.0945], ["N", 0.6102, 0.3388, 0.6612], ["Ta", 0.9757, 0.7594, 0.4883], ["N", 0.3506, 0.5446, 0.0762], ["Al", 0.1027, 0.3095, 0.3024], ["O", 0.6899, 0.3297, 0.3873], ["Al", 0.7471, 0.0304, 0.8607], ["Al", 0.7621, 0.6288, 0.2679], ["Ta", 0.3342, 0.0524, 0.741], ["Al", 0.9548, 0.1318, 0.8424], ["N", 0.6627, 0.7851, 0.8255], ["O", 0.1765, 0.9924, 0.3748], ["O", 0.07, 0.8902, 0.1801], ["O", 0.4999, 0.8963, 0.3353], ["Al", 0.4445, 0.6559, 0.9965], ["O", 0.5789, 0.2927, 0.9357], ["O", 0.9176, 0.8354, 0.0102], ["Ta", 0.5348, 0.4154, 0.8177], ["Al", 0.4226, 0.1359, 0.163], ["O", 0.4153, 0.7635, 0.67]]}, "run_times": ["r²SCAN and HSE06 on the channel's crystal in our DFT code (8 atoms): 26 s on 16 vCPUs (Intel Xeon).", "melt, quench and vibrations of the glass with PET-MAD, 6 runs (114 atoms): 4,423 to 4,719 s each on 4 vCPUs (AMD EPYC).", "r²SCAN relaxation of the glass in our DFT code, 6 runs (114 atoms): 211 to 469 s each on 16 vCPUs (AMD EPYC, Intel Xeon).", "levels of the glass in our DFT code, once with HSE06 and twice with dielectric-dependent PBE0, 6 runs (114 atoms): 229 to 441 s each on 16 vCPUs (AMD EPYC, Intel Xeon).", "melt and quench of the insulator on the channel with PET-MAD, 10 runs (229 atoms): 650 to 1,356 s each on 16 vCPUs (AMD EPYC, Intel Xeon).", "r²SCAN relaxation of the stack in our DFT code, 10 runs (229 atoms): 103 to 203 s each on 16 vCPUs (AMD EPYC, Intel Xeon)."]}